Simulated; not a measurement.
{"formula": "Ba4PtAg2", "space_group": "C2/m", "property": "optical response and colour of a metal", "method": {"name": "r²SCAN", "program": "dft", "known_error": "In our tests on 21 metals, its reflectance near 633 nm missed the measured one by 4 percentage points in the median, but by 19 to 28 in copper, TiN and AuAl₂, and in an earlier test by 38 in VN."}, "notes": ["The spectrum is that of independent particles, without local fields or spin–orbit coupling. The free electrons' damping isn't calculated, but taken as 0.1 eV. The transitions between bands are smeared by 0.1 eV, and their lifetimes, which would smooth peaks and dips, are left out.", "A reflectance is a flat surface's at normal incidence, and the colour is that of its mirror reflection in daylight. They and ε are means over polarisations. The film is free-standing and has that mean ε, and the sunlight is AM1.5G. The sphere is far smaller than the wavelength, and a value for a range is a mean over photon energy.", "r²SCAN puts the filled d bands of Ag too high, so any transitions from them begin too low, in a true metal by some tenths of an eV.", "The lowest plasmon is taken as the first energy at which ε₁ rises through zero with an ε₂ under 2, or under 5 if that zero is sharp. The strongest peak of energy loss can lie far higher."], "values": {"unscreened_plasma_energy_of_free_electrons_eV": 2.37, "least_unscreened_plasma_energy_over_polarisations_eV": 1.97, "polarisation_of_plasmon_and_onset": "in the direction in which the crystal conducts best", "lowest_plasmon_eV": 6.11, "interband_onset_eV": null, "reflectance_percent": {"450 nm": 43, "550 nm": 51, "633 nm": 53, "650 nm": 53}, "permittivity_at_633_nm": {"ε1": -4.0, "ε2": 11}, "interband_ε2": {"0.5 eV": 35, "0.75 eV": 29, "1 eV": 27, "1.25 eV": 16, "1.5 eV": 15, "2 eV": 11, "3 eV": 3.8, "5 eV": 3.2}, "plasmonic_quality_−ε1/ε2_at_633_nm": 0.35, "colour_CIELAB": {"L*": 77, "a*": -2, "b*": 9, "C*": 9}, "sunlight_absorbed_by_an_opaque_piece_percent": 48, "daylight_through_a_10_nm_film_percent": 45, "width_of_hyperbolic_range_eV": 0.0, "absorption_of_a_small_sphere_in_water_um2_per_um3": {"400 to 700 nm": 38, "700 to 1350 nm": 8.8}, "mean_interband_ε2_from_800_to_2500_nm": 23}, "structure": {"cell": {"a": 16.989, "b": 4.776, "c": 7.061, "beta": 102.16}, "sites": [["Ba", "4i", 0.1518, 0, 0.8142], ["Ba", "4i", 0.4183, 0, 0.7361], ["Pt", "2a", 0, 0, 0], ["Ag", "4i", 0.2391, 0, 0.3843]], "relaxed_in": "r²SCAN", "starting_structure": "a calculated one from the Alexandria database"}, "ground_state": {"method": "r²SCAN", "program": "dft", "energy_above_hull_meV_per_atom": 26, "magnetic_order": "none"}, "notes_on_the_results": {"notes": ["The free electrons' plasma energy is 2.37 eV (2.7 along b, 2.4 at 11° from c and 2.0 at 24° from a). The plasmon is given for light polarised in the direction in which the crystal conducts best. That polarisation's ε₁ first rises through zero at 3.02 eV, but with an ε₂ of 3.5 that is too damped to count as a plasmon. With such a loss a zero counts only if its width is under a fifth of its energy, and this one's width is 1.13 eV. The lowest zero that is sharp, or has little loss, is the plasmon at 6.11 eV.", "Up to 8 eV, the mean ε₂ of the transitions between bands has a local peak of 5.2 at 3.9 eV. For light polarised in the direction in which the crystal conducts best, the ε₂ of the transitions between bands is already over 1 at 0.3 eV, the lowest energy that is looked at, so no onset is given. A clear window, in which it stays under 1 just above the plasmon, is looked for only where the plasmon lies under 5 eV.", "At 633 nm, by axis, ε is −6.4 + 12i along b, −3.1 + 12i at 37° from c and −2.3 + 9.9i at 49° from a. Depending on the polarisation, the reflectance runs from 48 to 59%, a contrast of 11 points.", "Between 0.5 and 5 eV, a small sphere of it in water absorbs with its most prominent peak at 2.88 eV, where its cross-section for each volume is 58 μm² per μm³ and ε is −2.8 + 4.4i for the polarisation that absorbs most. By 5 eV that cross-section has risen further, to 96. The sphere's plasmon needs ε₁ near −3.5 and a small ε₂.", "From 6.04 eV to 7.03 eV, ε₁ is negative for one polarisation and positive for another, and that is the widest of several such stretches. But to count as hyperbolic it has to be larger in size than ε₂ in both, and no such range is 0.05 eV wide. Within that stretch it comes nearest at 6.93 eV, where ε is −0.44 + 2.2i at 18° from a and 0.51 + 2.6i along b."]}, "run_times": {"this_property": ["r²SCAN single point with independent-particle optics (7 atoms, 225 k-points, 148 bands, k·p interpolation between the k-points): 2.2 min on 4 vCPUs (AMD EPYC)."]}}